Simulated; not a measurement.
{"step": "a step that breaks Al8–O77, Al30–O175 and Al31–O64 and forms Al11–O121 and O64–H236, which the search gave in place of Si–O + a free H atom → Si• + H–O", "site": "one of the stack's own Si–O bonds", "place": "0.4 Å into the amorphous Al₂O₃ from interface 1, amorphous Al₂O₃ under amorphous SiO₂", "stack": "amorphous Al₂O₃ on amorphous SiO₂", "model": "The clean cell has 235 atoms and is 11.0 × 11.0 Å in the plane. It repeats 11 Å of amorphous Al₂O₃ and 13 Å of amorphous SiO₂, with no vacuum. The periodic stack has 11 Å of amorphous Al₂O₃ and 13 Å of amorphous SiO₂, with two abrupt interfaces and no hydrogen. Both glasses were melted and quenched together, with walls to keep their cations from mixing, on the learned potential NEP89, and then annealed on the learned potential PET-MAD, while a restraint kept the layers from polarising along the normal. This one was chosen from 8 that r²SCAN relaxed, by their energies, gaps, built-in fields and odd coordinations. r²SCAN aged it by keeping whichever of 140 local disturbances lowered it, and relaxed its atoms and its period at a fixed area. It is one model of many possible local structures.", "method": "Plane-wave PAW DFT in our DFT code, with waves that fade out about a cutoff of 510 eV and end at 561, the one k-point (¼, ¼, ¼) and 0.01 eV of Gaussian smearing. A model of springs sketched routes for this step, with its possible partners and the sides from which they meet. PET-MAD and another learned potential followed those, and proposed 2 routes. The meta-GGA r²SCAN took a single point at each one's top, and relaxed the ends of each, with all atoms free in a fixed lattice. It ran a climbing-image nudged elastic band of five inner images on 2 of them, and the one with about the lowest top is given, with a preference for the named bonds and for low ends. The screened hybrid HSE06 then relaxed that route's ends and band again. The values in the double range-separated hybrid HISS and the long-range corrected hybrid LC-ωPBE are single points on HSE06's structures. The values in r²SCAN+rVV10 and the GGA RPBE are single points on r²SCAN's structures. The periodic images of each stage's fitted dipole are removed by this study's own model of layered dielectrics. Every functional's start, top and end were solved with a search for lower electronic states. This is one step at one site of one model, and another mechanism can be lower. The energies have no vibrations, tunnelling or temperature.", "known_errors": "Against 10 measured activation energies of H₂'s reaction with dangling bonds and of the H's loss, with zero-point terms, HSE06 was 0.35 eV off on average (16% of their size). That missed our marks, but beat predicting no change between like cases. The others' mean misses were: HISS 0.36 eV (17%), r²SCAN 0.39 eV (18%). At the Si and Ge of a channel, its barriers counted from H₂ in the gas were on average 0.33 eV too low (21%), and its energies to free an H atom 0.48 eV too high (18%). Some of the measured barriers count from H₂ dissolved in the oxide, which could move that first error by 0.1 eV (6%) either way. Those are all in Si, SiGe, SiC or SiO₂, and no other material's, passivant's or step's energy was checked. In 162 cases drawn at random, a wider search from another seed found a top over 0.1 eV lower in r²SCAN for 11, by up to 1.05 eV (65% of its barrier). In 124 cases, VASP's r²SCAN barrier on the same structures differed by 0.01 eV on average (0.9%).", "notes": ["The path was begun for the named step, so a more direct one between these ends can be much lower.", "In HSE06 and r²SCAN the step between the relaxed ends differs from its name, as O64–Si149 is bonded at both ends.", "The two paths differ in whether Al8–O77, Al30–O175, Al31–O64 and Al11–O121 change, so some of the functionals' spread may come from that."], "conventions": "The reaction energy is the end's less the start's. Each is this route's own local minimum, with the reactants or the products side by side, and their lowest form can lie well under it. Atoms keep their numbers in the clean stack, but for added ones and the site's own H, which follow those, and z runs across the layers. Each near atom is given in one periodic image, so a bond may cross the cell's edge. An IAO charge is an atom's charge in our DFT code's intrinsic atomic orbitals.", "bonds_in_HSE06": {"broken": ["Al8–O77", "Al30–O175", "Al31–O64"], "formed": ["Al11–O121", "O64–H236"]}, "barrier_eV": {"HSE06": 1.65, "HISS": 1.99, "LC-ωPBE": 2.12, "r²SCAN": 1.66, "r²SCAN+rVV10": 1.63, "RPBE": 1.27}, "reverse_barrier_eV": {"HSE06": 0.78, "HISS": 0.89, "LC-ωPBE": 0.98, "r²SCAN": 0.44, "r²SCAN+rVV10": 0.39, "RPBE": 0.44}, "reaction_energy_eV": {"HSE06": 0.87, "HISS": 1.1, "LC-ωPBE": 1.14, "r²SCAN": 1.22, "r²SCAN+rVV10": 1.24, "RPBE": 0.83}, "eV over the neutral site alone and a free H atom": {"start": {"HSE06": 0.06, "HISS": 0.06, "LC-ωPBE": 0.04, "r²SCAN": -0.14, "r²SCAN+rVV10": -0.22, "RPBE": 0.16}, "top": {"HSE06": 1.7, "HISS": 2.04, "LC-ωPBE": 2.16, "r²SCAN": 1.52, "r²SCAN+rVV10": 1.41, "RPBE": 1.43}, "end": {"HSE06": 0.92, "HISS": 1.15, "LC-ωPBE": 1.19, "r²SCAN": 1.08, "r²SCAN+rVV10": 1.02, "RPBE": 0.99}}, "agreement_of_the_functionals": {"spread_of_the_barrier": "0.85 eV, or 52% of HSE06's barrier", "all_give_the_reaction_energy_one_sign": true}, "paths": {"HSE06": {"distance_along_it_angstrom": [0.0, 0.88, 1.87, 2.7, 3.49, 4.2, 5.07], "uncorrected_energy_eV": [0.0, 0.13, 1.65, 1.08, 1.02, 0.91, 0.88], "lengths_angstrom": {"Al8–O77": [1.99, 2.0, 2.01, 2.08, 2.16, 2.3, 2.44], "Al11–O121": [3.05, 3.04, 2.98, 2.86, 2.45, 2.03, 1.99], "Al30–O175": [2.02, 2.03, 2.02, 2.05, 2.12, 2.51, 2.74], "Al31–O64": [1.82, 1.83, 2.01, 2.23, 2.51, 2.64, 2.72], "O64–H236": [2.89, 2.28, 1.1, 0.98, 0.97, 0.97, 0.97]}}, "r²SCAN": {"distance_along_it_angstrom": [0.0, 0.7, 1.28, 2.0, 2.63, 3.25, 3.81], "uncorrected_energy_eV": [0.0, 0.07, 0.32, 1.66, 1.26, 1.23, 1.23], "lengths_angstrom": {"O64–H236": [2.91, 2.47, 1.99, 1.09, 0.98, 0.98, 0.98]}}}, "hydrogen's_vibrations_in_r²SCAN": {"moving_atoms_with_all_others_held": ["H236"], "harmonic_modes_per_cm": {"start": [331, 400, 456], "top": [536, 873, 1085], "end": [774, 1026, 3408]}, "note": "The top's unstable mode needs atoms that are held here, so it isn't among these, and the top's zero-point term keeps a mode too many.", "zero_point_energy_to_add_eV": {"barrier": {"H": 0.081, "D": 0.057}, "reverse_barrier": {"H": -0.168, "D": -0.119}, "reaction_energy": {"H": 0.249, "D": 0.176}}}, "rates": {"about": "Estimates as (kT/h) exp(−barrier/kT), with any zero-point term above, and with no entropy or tunnelling. They are for atoms that already lie as at that end, so the supply of a reactant isn't in them. A barrier under 0.15 eV has none, nor has a path with no top between its ends, or an end that is held or that lies over a dip. The isotope ratio is from the harmonic partition functions of the modes above. An error of 0.1 eV is a factor of 18 at 125 °C, and of 6 at 400 °C.", "forward at 125 °C": {"log10_per_second": {"HSE06": -9.0, "HISS": -13.3, "LC-ωPBE": -14.9, "r²SCAN": -9.1, "r²SCAN+rVV10": -8.7, "RPBE": -4.2}, "spread_in_decades": 10.7, "rate_over_that_with_D_for_every_moving_H": 0.7}, "forward at 400 °C": {"log10_per_second": {"HSE06": 0.2, "HISS": -2.4, "LC-ωPBE": -3.3, "r²SCAN": 0.1, "r²SCAN+rVV10": 0.3, "RPBE": 3.0}, "spread_in_decades": 6.3, "rate_over_that_with_D_for_every_moving_H": 0.9}, "reverse at 125 °C": {"log10_per_second": {"HSE06": 5.2, "HISS": 3.8, "LC-ωPBE": 2.6, "r²SCAN": 9.5, "r²SCAN+rVV10": 10.1, "RPBE": 9.5}, "spread_in_decades": 7.5, "rate_over_that_with_D_for_every_moving_H": 3.7}, "reverse at 400 °C": {"log10_per_second": {"HSE06": 8.6, "HISS": 7.7, "LC-ωPBE": 7.1, "r²SCAN": 11.1, "r²SCAN+rVV10": 11.5, "RPBE": 11.1}, "spread_in_decades": 4.4, "rate_over_that_with_D_for_every_moving_H": 2.0}}, "electrons_in_HSE06": {"gap of amorphous Al₂O₃, eV": 5.44, "start": {"iao_charges": {"H236": 0.08, "O64": -0.89, "Si149": 1.81}, "hirshfeld_spins": {"H236": 0.68}, "localised orbitals over the valence edge of amorphous Al₂O₃": [{"eV": 4.88, "spin": "down", "filling": 0.0, "largest_shares": {"H236": 0.63}}]}, "top": {"iao_charges": {"H236": 0.27, "O64": -0.76, "Si149": 1.8}, "hirshfeld_spins": {"H236": 0.17, "Al50": 0.1, "O64": 0.1, "Al31": 0.08}, "localised orbitals over the valence edge of amorphous Al₂O₃": [{"eV": 5.04, "spin": "up", "filling": 1.0, "largest_shares": {"H236": 0.29, "O64": 0.09, "Al50": 0.07, "Al31": 0.05}}]}, "end": {"iao_charges": {"H236": 0.44, "O64": -0.75, "Si149": 1.82}, "hirshfeld_spins": {"Al31": 0.4, "Al32": 0.12, "O60": 0.06, "O56": 0.06}, "localised orbitals over the valence edge of amorphous Al₂O₃": [{"eV": 3.39, "spin": "up", "filling": 1.0, "largest_shares": {"Al31": 0.39, "Al32": 0.1, "O60": 0.1, "O56": 0.07}}, {"eV": 5.48, "spin": "down", "filling": 0.0, "largest_shares": {"Al31": 0.18, "Al32": 0.07, "O60": 0.06, "O56": 0.05}}]}}, "ends_in_HSE06": {"start": [{"atom": "H236", "bonds_angstrom": {}}, {"atom": "O64", "bonds_angstrom": {"Si149": 1.688, "Al11": 1.806, "Al31": 1.825}, "bond_angles_degrees": [109.8, 117.0, 130.7]}, {"atom": "Si149", "bonds_angstrom": {"O196": 1.56, "O85": 1.6, "O207": 1.621, "O64": 1.688}, "bond_angles_degrees": [104.5, 105.1, 107.8, 108.8, 110.3, 119.4]}], "end": [{"atom": "H236", "bonds_angstrom": {"O64": 0.971}}, {"atom": "O64", "bonds_angstrom": {"H236": 0.971, "Si149": 1.704, "Al11": 1.875}, "bond_angles_degrees": [102.2, 116.3, 120.8]}, {"atom": "Si149", "bonds_angstrom": {"O196": 1.55, "O85": 1.596, "O207": 1.617, "O64": 1.704}, "bond_angles_degrees": [102.0, 102.1, 107.4, 110.0, 115.2, 118.1]}]}, "near_atoms_in_HSE06_angstrom": {"start": {"H236": [-0.16, 1.17, 1.11], "O64": [0.75, -0.93, -0.66], "Si149": [1.79, -1.15, 0.65], "Al31": [1.29, 0.25, -1.95], "O213": [1.29, 1.73, -1.01], "Al11": [-0.47, -2.26, -0.72], "O57": [-1.83, -1.87, 0.22], "O196": [2.54, 0.19, 0.9], "O128": [-2.64, 0.76, -0.12], "O85": [0.85, -1.76, 1.8], "Al50": [0.42, 3.08, -0.13], "O208": [-1.33, 2.91, -0.79], "O60": [-0.68, -2.17, -2.5], "Al39": [2.87, 1.7, 0.14], "Si132": [-2.52, 2.31, 0.23], "O207": [2.86, -2.27, 0.15], "O122": [1.95, 2.85, 1.11], "O65": [-2.04, 2.53, 1.75], "O58": [2.85, -0.39, -2.44], "O118": [0.61, -3.69, -0.8], "Si162": [-3.09, -2.05, 1.18], "O107": [0.99, 2.09, 3.48], "Si150": [0.5, -3.15, 2.59], "O219": [-0.22, 4.22, 1.24], "O121": [-0.23, -4.18, 1.63], "Al30": [-2.33, -2.22, -3.34], "Al8": [2.57, -3.8, -0.84], "Al4": [4.71, -2.16, 0.25], "O175": [-2.31, -0.79, -4.77], "O171": [4.87, -1.37, 1.82], "O77": [2.18, -4.98, 0.72]}, "top, those over 0.1 Å from the start": {"H236": [0.0, 0.0, 0.0], "O64": [0.61, -0.79, -0.48], "Si149": [1.84, -1.14, 0.79], "O85": [0.94, -1.75, 1.94]}, "end, those over 0.1 Å from the start": {"H236": [-0.15, -0.57, 0.38], "O64": [0.54, -1.19, 0.09], "Si149": [1.94, -1.27, 1.06], "Al31": [1.26, 0.17, -2.16], "O213": [1.24, 1.52, -0.97], "Al11": [-0.46, -2.73, -0.29], "O57": [-1.86, -1.92, 0.34], "O196": [2.59, 0.14, 1.06], "O128": [-2.53, 0.74, -0.18], "O85": [1.36, -1.83, 2.43], "Al50": [0.46, 3.02, -0.21], "O60": [-0.76, -2.48, -2.09], "Al39": [2.84, 1.57, 0.12], "O122": [1.88, 2.69, 1.11], "O65": [-1.86, 2.5, 1.68], "O118": [0.88, -3.85, -0.84], "Si162": [-3.13, -2.11, 1.27], "O107": [0.92, 1.83, 3.47], "Si150": [0.57, -3.22, 2.74], "O219": [-0.15, 4.31, 1.2], "O121": [-0.08, -3.81, 1.34], "Al30": [-2.31, -2.42, -2.96], "Al8": [2.71, -3.73, -0.98], "O175": [-2.3, -0.51, -4.93], "O171": [4.85, -1.46, 1.93], "O77": [2.27, -5.18, 0.93]}}, "other_routes_in_r²SCAN": ["Its top lies 0.00 eV over the given one's, and in it O64–Si149 doesn't change as named."], "run_times": ["r²SCAN relaxation in our DFT code (235 atoms): 40 s on 16 vCPUs (AMD EPYC).", "r²SCAN single point with a search for lower states in our DFT code, 4 runs (235 to 236 atoms): 67 to 264 s each on 16 vCPUs (AMD EPYC, Intel Xeon, Intel Xeon 6975P-C).", "sketches of the reaction's routes from a model of springs: 4 s on 2 vCPUs (AMD EPYC).", "searches for saddles and their ends with a learned potential, and not DFT (236 atoms): 58 s on one shared H100.", "r²SCAN single point in our DFT code, 2 runs (236 atoms): 65 to 79 s each on 16 vCPUs (AMD EPYC).", "r²SCAN relaxation of a reaction's end in our DFT code, 4 runs (236 atoms): 162 to 238 s each on 16 vCPUs (AMD EPYC, Intel Xeon, Intel Xeon 6975P-C).", "search of the reaction's routes with the learned potential PET-MAD (236 atoms): 704 s on 16 vCPUs (Intel Xeon).", "r²SCAN elastic band in our DFT code, 2 runs (236 atoms): 3,286 to 5,004 s each on 16 vCPUs (Intel Xeon).", "HSE06 relaxation in our DFT code (235 atoms): 16 s on one H200.", "HSE06 single point with a search for lower states in our DFT code (235 atoms): 25 s on one H200.", "HSE06 relaxation of a reaction's end in our DFT code, 2 runs (236 atoms): 518 to 1,445 s each on 16 vCPUs (Intel Xeon 6975P-C).", "HSE06 elastic band in our DFT code (236 atoms): 196 s on one H100.", "HSE06 single point with a search for lower states in our DFT code, 3 runs (236 atoms): 28 s each on one H100.", "HISS single point with a search for lower states in our DFT code, 3 runs (236 atoms): 38 to 48 s each on one H100.", "HISS single point with a search for lower states in our DFT code (235 atoms): 36 s on one H200.", "RPBE single point with a search for lower states in our DFT code, 4 runs (235 to 236 atoms): 105 to 184 s each on 16 vCPUs (Intel Xeon).", "r²SCAN+rVV10 single point with a search for lower states in our DFT code, 4 runs (235 to 236 atoms): 94 to 333 s each on 16 vCPUs (AMD EPYC, Intel Xeon).", "LC-ωPBE single point with a search for lower states in our DFT code, 3 runs (236 atoms): 47 to 79 s each on one H100.", "LC-ωPBE single point with a search for lower states in our DFT code (235 atoms): 2,562 s on 16 vCPUs (Intel Xeon 6975P-C).", "r²SCAN displacements of hydrogen in our DFT code, 3 runs (236 atoms): 193 to 421 s each on 16 vCPUs (AMD EPYC, Intel Xeon)."]}